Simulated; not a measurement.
{"formula": "K6Be4O(CO3)6", "space_group": "R-3", "property": "band gap", "method": {"name": "HSE06, without phonons or spin–orbit coupling, but for the values that name the coupling", "program": "dft"}, "notes": ["Coordinates of k are in the reciprocal axes of the conventional cell."], "structure": {"cell": {"a": 14.208, "c": 16.963}, "sites": [["K", "18f", 0.0302, 0.4563, 0.1074], ["K", "18f", 0.0468, 0.4483, 0.6286], ["Be", "6c", 0, 0, 0.1561], ["Be", "18f", 0.0316, 0.1209, 0.2859], ["C", "18f", 0.0191, 0.8289, 0.8509], ["C", "18f", 0.0512, 0.2018, 0.6368], ["O", "6c", 0, 0, 0.2547], ["O", "18f", 0.0281, 0.1994, 0.2177], ["O", "18f", 0.0372, 0.7643, 0.8901], ["O", "18f", 0.0395, 0.8477, 0.3241], ["O", "18f", 0.0482, 0.9253, 0.8778], ["O", "18f", 0.0471, 0.8804, 0.6435], ["O", "18f", 0.0509, 0.4579, 0.2609]], "relaxed_in": "r²SCAN", "starting_structure": "a measured one from the Crystallography Open Database"}, "values": {"band_gap_eV": 6.67, "gap_type": "direct", "valence_top_at": "Γ", "conduction_bottom_at": "Γ", "least_direct_gap_eV": 6.67, "band_gap_with_spin_orbit_eV": 6.67}, "ground_state": {"method": "r²SCAN", "program": "dft", "energy_above_hull_meV_per_atom": 0, "band_gap_eV": 5.51, "magnetic_order": "none"}, "notes_on_the_results": {"notes": ["The valence bands are as high at the zone-boundary point k = (0.5, 0, 0.5), to within 0.01 eV.", "Spin–orbit coupling doesn't change the gap in r²SCAN on this structure, and so is taken not to change HSE06's."], "on_the_method": {"known_error": "In our tests on 19 crystals other than halides to which it gave over 6 eV, HSE06 missed the measured gap, mostly an edge of absorption, by 0.65 eV on average, and was usually too narrow."}}, "run_times": {"this_property": ["HSE06 single point (70 atoms, 2×2×2 k-mesh): 21 s on 32 vCPUs (AMD EPYC).", "r²SCAN+SOC single point with band energies (70 atoms, 3×3×3 k-mesh, with a search for the band edges over many further k-points): 48 s on 16 vCPUs (AMD EPYC).", "Together these used 24 vCPU-minutes.", "Of these, the runs added for a study of the band edges with spin–orbit coupling (methods run: r²SCAN+SOC) used 13 vCPU-minutes.", "A calculation may also rest on runs that weren't added for it."]}}